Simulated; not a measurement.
{"formula": "Sc6Co2Ru", "space_group": "Immm", "property": "electric field gradients and quadrupole couplings", "method": {"name": "r²SCAN", "program": "dft", "known_error": "In our tests on 74 crystals, none a known magnet or with a U, 83 quadrupole couplings lay typically 10% from the measured ones, but small ones can be far off, and in four salts with nearly degenerate d orbitals Fe's Mössbauer splittings were mostly 1.6 to 3 times too large."}, "notes": ["The gradients are for atoms at rest. Vzz is the tensor's principal value of largest size. A coupling is the size of eQVzz/h, for the isotope's tabulated quadrupole moment Q (Stone, IAEA, INDC(NDS)-0833, 2021). A site's number counts its element's sites in the structure's order.", "The gradients are those of the magnetic state, whose order, uneven filling of the orbitals or slight distortion can give a site a gradient or an asymmetry that the structure's symmetry forbids. Where it makes a site's atoms differ, the largest is given. An NQR line leaves out the hyperfine field of that order, which would split it.", "The remaining notes are on the crystal's structure and ground state.", "r²SCAN puts the magnetic metals Cr, Fe and Co too low in energy beside many of their compounds, so one that has been made can seem unstable, most of all where that element is among its competing phases.", "r²SCAN can give a metal moments that are too large, or that the real one lacks, and can choose the wrong order."], "caution": "Some of these results are doubtful; see the notes after them.", "structure": {"cell": {"a": 8.7, "b": 8.828, "c": 8.796}, "sites": [["Sc", "8l", 0, 0.1948, 0.1712], ["Sc", "8m", 0.3101, 0, 0.2647], ["Sc", "8n", 0.3231, 0.2552, 0], ["Co", "4e", 0.1542, 0, 0], ["Co", "4i", 0, 0, 0.3798], ["Ru", "2b", 0, 0.5, 0.5], ["Ru", "2d", 0.5, 0, 0.5]], "relaxed_in": "r²SCAN", "starting_structure": "a calculated one from the Alexandria database"}, "values": {"sites": {"Sc1": {"Vzz_1e21_V_per_m2": -1.88, "asymmetry": 0.26, "Vzz_axis": "at 24° to its shortest bond (to Co)", "isotope": "45Sc", "quadrupole_coupling_size_MHz": 10.0, "highest_NQR_line_MHz": 2.13}, "Sc2": {"Vzz_1e21_V_per_m2": 3.11, "asymmetry": 0.29, "Vzz_axis": "along b", "isotope": "45Sc", "quadrupole_coupling_size_MHz": 16.5, "highest_NQR_line_MHz": 3.52}, "Sc3": {"Vzz_1e21_V_per_m2": -2.38, "asymmetry": 0.87, "Vzz_axis": "towards a neighbouring Co", "isotope": "45Sc", "quadrupole_coupling_size_MHz": 12.7, "highest_NQR_line_MHz": 2.49}, "Co1": {"Vzz_1e21_V_per_m2": -5.38, "asymmetry": 0.27, "isotope": "59Co", "quadrupole_coupling_size_MHz": 54.7, "highest_NQR_line_MHz": 11.6}, "Co2": {"Vzz_1e21_V_per_m2": 7.0, "asymmetry": 0.48, "isotope": "59Co", "quadrupole_coupling_size_MHz": 71.1, "highest_NQR_line_MHz": 14.9}, "Ru1": {"Vzz_1e21_V_per_m2": 6.89, "asymmetry": 0.79, "isotope": "101Ru", "quadrupole_coupling_size_MHz": 76.7, "highest_NQR_line_MHz": 21.0}, "Ru2": {"Vzz_1e21_V_per_m2": -20.8, "asymmetry": 0.56, "isotope": "101Ru", "quadrupole_coupling_size_MHz": 232, "highest_NQR_line_MHz": 65.9}}}, "ground_state": {"method": "r²SCAN", "program": "dft", "energy_above_hull_meV_per_atom": 56, "magnetic_order": "ferrimagnetic", "kind_of_order_is_decided_in_this_method": false}, "notes_on_the_results": {"notes": ["At Co1, Co2, Ru1 and Ru2, a coarser mesh of k-points may change the gradient by up to a quarter, or by 0.04 × 10²¹ V/m² where it is small.", "Where the asymmetry is near 1, Vzz's sign and axis say little.", "The remaining notes are on the crystal's structure and ground state.", "The magnetic order is undecided, since the lowest states are too close to rank with confidence."]}, "run_times": {"this_property": ["r²SCAN single point with electric field gradients (18 atoms, 576 k-points, spin-polarised): 12 min on 32 vCPUs (AMD EPYC).", "r²SCAN single point with electric field gradients (18 atoms, 256 k-points, spin-polarised): 68 s on 16 vCPUs (AMD EPYC).", "Together these used 6.6 vCPU-hours."]}}